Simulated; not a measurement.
{"formula": "Mg2SnGeP4", "space_group": "I-4", "property": "piezoelectric response", "method": {"name": "r²SCAN, from the Berry phases and stresses of strained cells, the Born charges and the vibrations at Γ, at 0 K", "program": "dft", "known_error": "In our tests of r²SCAN on three crystals like wurtzite, d₃₃ was 2 to 20% from the measured one, and a soft crystal's coefficients, or those whose electrons' and atoms' parts largely cancel, can be much further off."}, "notes": ["The coefficients are the independent ones of one domain, in Voigt's notation, with x along a and y in the plane of a and b. e is for a held strain, and d for a free crystal.", "The values leave out spin–orbit coupling.", "The remaining notes are on the crystal's structure and ground state.", "The gap in r²SCAN is typically 20 to 30% too narrow, by our tests."], "caution": "Some of these results are doubtful; see the notes after them.", "structure": {"cell": {"a": 5.828, "c": 11.08}, "sites": [["Mg", "2a", 0, 0, 0], ["Mg", "2c", 0, 0.5, 0.25], ["Sn", "2b", 0, 0, 0.5], ["Ge", "2d", 0, 0.5, 0.75], ["P", "8g", 0.2329, 0.2652, 0.6309]], "relaxed_in": "r²SCAN", "starting_structure": "a calculated one from the Open Quantum Materials Database"}, "values": {"largest_longitudinal_e_C_per_m2": 0.15, "largest_longitudinal_d_pC_per_N": 1.7, "largest_shear_d_pC_per_N": 3.7, "size_of_hydrostatic_d_pC_per_N": 0.0, "largest_longitudinal_g_mV_m_per_N": 18.1, "largest_thickness_coupling_k2_percent": 0.2, "largest_shear_thickness_coupling_k2_percent": 0.4, "largest_clamped_film_e31f_C_per_m2": 0.14, "largest_harvesting_figure_GPa": 0.2, "e_C_per_m2": {"e14": 0.12, "e15": 0.02, "e31": -0.01, "e36": 0.14}, "d_pC_per_N": {"d14": 2.6, "d15": 0.4, "d31": -0.2, "d36": 3.7}, "elastic_constants_GPa": {"C11": 99.1, "C12": 49.7, "C13": 54.8, "C33": 87.1, "C44": 45.4, "C66": 39.5, "C16": 0.5}}, "ground_state": {"method": "r²SCAN", "program": "dft", "energy_above_hull_meV_per_atom": 7, "magnetic_order": "none"}, "notes_on_the_results": {"notes": ["The longitudinal e is largest in size along (x, y, z) = (0.60, 0.56, 0.58), at +0.15 C/m². Of that, −0.61 comes from the electrons with the atoms held, and +0.76 from the atoms' shifts.", "A plate's most nearly longitudinal thickness vibration has a coupling k² of up to 0.2%, with the plate's normal along (x, y, z) = (0.60, 0.56, 0.57). Along it, the static permittivity with the cell held is 10.7, and the stiffness against stretching is 125 GPa. A shear thickness vibration's k² is up to 0.4%, with the normal along (x, y, z) = (0.02, 0.72, 0.69).", "In a film that its substrate holds in the plane, the transverse coefficient e₃₁,f, which is the charge on its faces for a stretch in the plane, is up to 0.14 C/m² in size, with the film's normal along c. The harvesting figure e₃₁,f²/ε is up to 0.2 GPa, with the normal along c, where the film's relative permittivity is 11.1.", "In size, the largest longitudinal d is 1.7 pC/N, along (x, y, z) = (0.58, 0.58, 0.58). The largest voltage coefficient g of a plate with electrodes on its faces, which is d over the free crystal's permittivity, both along its normal, is 18.1 mV m/N, along (x, y, z) = (0.58, 0.58, 0.57). The largest shear coefficient of any cut is 3.7 pC/N in size, with the field along c, and the shear in the plane normal to the field. The crystal isn't polar, so an equal pressure on all sides gives no polarisation.", "The electrons' and the atoms' parts largely cancel, so e and the figures that follow from it are rough."]}, "run_times": {"this_property": ["r²SCAN DFPT Γ-point phonons, permittivity and Born charges with their ground state (8 atoms, 75 k-points, 672-point k-mesh for the field's response in a reduced basis): 3.6 min on 16 vCPUs (AMD EPYC).", "r²SCAN single point with Berry-phase polarisation, 4 runs (8 atoms, 6×6×6 k-mesh): 37 to 84 s each on 4 vCPUs, summing to 3.8 min.", "r²SCAN single point with Berry-phase polarisation (8 atoms, 6×6×6 k-mesh): 15 s on 16 vCPUs (AMD EPYC).", "Together these used 77 vCPU-minutes."]}}